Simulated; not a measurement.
{"formula": "Sr2AuGa3", "space_group": "Pmm2", "property": "Bader charges", "method": {"name": "r²SCAN, with Bader's analysis of the density", "program": "our DFT code", "known_error": "In our tests on over 100 crystals, our DFT code's and VASP's mean charges of an element differed by 0.01 e in the median, and by about 0.3 e at most, in perchlorates, where our DFT code's match a calculation with all the electrons."}, "notes": ["Sites are numbered by element in the order of the structure's list, and are given only where an element's atoms differ by 0.05 e or more.", "A Bader charge is not an oxidation state: in a salt it's usually smaller, and in an alloy it also counts how the atoms share the space.", "Our own script averages the atoms' charges, and gives any maximum of the density on a bond between two like atoms of a non-metal or metalloid to those atoms.", "Electrons between the atoms, as in an electride, count as an atom's unless the density has a maximum there.", "The values leave out spin–orbit coupling."], "caution": "The crystal's structure or ground state is in some doubt; see the notes after the results.", "values": {"mean_charges_e": {"Sr": 1.41, "Au": -1.25, "Ga": -0.52}, "charges_of_unlike_sites_e": {"Ga1": -0.52, "Ga2": -0.34, "Ga3": -0.71}, "mean_basin_volumes_Å3": {"Sr": 20.2, "Au": 33.1, "Ga": 26.7}}, "structure": {"cell": {"a": 4.528, "b": 4.369, "c": 7.765}, "sites": [["Sr", "1a", 0, 0, 0], ["Sr", "1b", 0, 0.5, 0.4965], ["Au", "1c", 0.5, 0, 0.3359], ["Ga", "1c", 0.5, 0, 0.6709], ["Ga", "1d", 0.5, 0.5, 0.1585], ["Ga", "1d", 0.5, 0.5, 0.8306]], "relaxed_in": "r²SCAN", "starting_structure": "a calculated one from the Alexandria database"}, "ground_state": {"method": "r²SCAN", "program": "our DFT code", "energy_above_hull_meV_per_atom": 18, "magnetic_order": "antiferromagnetic"}, "notes_on_the_results": {"notes": ["The remaining notes are on the crystal's structure and ground state.", "Only some starts reach its moments, and DFT often gives such a metal moments that the real one lacks, so this one's may not be real."]}, "run_times": {"this_property": ["Our DFT code, r²SCAN single point with Bader charges (12 atoms, 288 k-points, spin-polarised): 58 s on 16 vCPUs (AMD EPYC)."]}}